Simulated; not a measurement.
{"formula": "Yb2Ni12P7", "space_group": "P-6", "property": "relaxed structure and formation energy", "method": {"name": "r²SCAN", "program": "dft", "known_error": "On compounds other than oxides and halides in our tests, it missed measured formation enthalpies by 0.06 eV per atom and volumes by 1.6% on average."}, "notes": ["A learned potential took the relaxation's first steps, and DFT finished it. No distortion of lower symmetry was looked for, except any that an order of spins or orbitals brings, so the crystal may be unstable against one.", "The values with spin–orbit coupling rest on a further run, with no atom moved. All the others leave it out.", "The hull is built from a list of measured and predicted phases of these elements, in the same method. Most of those were relaxed by a learned potential and then loosely by DFT, which in a few left the potential's cell as it was.", "In our tests the cohesive energies of 22 transition metals missed by 0.4 eV per atom on average, and a compound carries its elements' errors in proportion.", "The states at the Fermi level are averaged over about 0.1 eV.", "A label such as Yb1 counts that element's sites, in the structure's order.", "The formation energy is relative to fcc Yb, ferromagnetic fcc Ni and black P (measured enthalpies usually start from red P or else from white P, which lies higher).", "Our list of phases has no other structure of this formula, so none was compared.", "r²SCAN binds trivalent Yb too weakly, by about 0.6 eV for each Yb atom beyond its usual error, and divalent YbCl₂ by 0.4, in our tests against measurement. It also puts Yb's filled 4f levels too high, which narrows the gap of a compound of divalent Yb or closes it."], "structure": {"cell": {"a": 8.985, "c": 3.629}, "sites": [["Yb", "1a", 0, 0, 0], ["Yb", "1d", "1/3", "2/3", 0.5], ["Ni", "3j", 0.0981, 0.3921, 0], ["Ni", "3j", 0.3925, 0.2136, 0], ["Ni", "3k", 0.0483, 0.7636, 0.5], ["Ni", "3k", 0.544, 0.1187, 0.5], ["P", "1e", "2/3", "1/3", 0], ["P", "3j", 0.0773, 0.6292, 0], ["P", "3k", 0.2604, 0.0395, 0.5]], "relaxed_in": "r²SCAN", "before_relaxation": {"source": "a calculated one from the Materials Project", "space_group": "P-6", "cell": {"a": 9.016, "c": 3.658}, "sites": [["Yb", "1a", 0, 0, 0], ["Yb", "1d", "1/3", "2/3", 0.5], ["Ni", "3j", 0.1019, 0.394, 0], ["Ni", "3j", 0.3903, 0.2104, 0], ["Ni", "3k", 0.0469, 0.764, 0.5], ["Ni", "3k", 0.5464, 0.1195, 0.5], ["P", "1e", "2/3", "1/3", 0], ["P", "3j", 0.0746, 0.6274, 0], ["P", "3k", 0.2617, 0.0375, 0.5]]}}, "values": {"formation_energy_eV_per_atom": -0.778, "energy_above_hull_meV_per_atom": 0, "cohesive_energy_eV_per_atom": 4.76, "band_gap_eV": 0.0, "states_at_fermi_level_per_eV_per_atom": 0.76, "unenhanced_sommerfeld_coefficient_mJ_per_K2_per_mol_of_atoms": 1.78, "density_g_per_cm3": 8.29, "volume_Å3_per_atom": 12.08, "magnetic_order": "none", "formation_energy_with_spin_orbit_eV_per_atom": -0.784, "band_gap_with_spin_orbit_eV": 0.0, "states_at_fermi_level_with_spin_orbit_per_eV_per_atom": 0.87, "dimensions_of_bonding": 3, "is_polar": false, "nearest_neighbours_Å": {"Ni–P": 2.14, "Yb–P": 2.82}, "neighbours": {"Yb1": "6 P at 2.84 Å, 12 Ni (6 at 2.99, 3 at 3.06 and 3 at 3.18 Å) and 2 Yb at 3.63 Å [YbP₆ trigonal prism; 3 more P at 3.73 Å]", "Yb2": "6 P at 2.82 Å, 9 Ni (6 at 2.94 and 3 at 3.09 Å) and 2 Yb at 3.63 Å [YbP₆ trigonal prism; 3 more P at 3.72 Å]", "Ni1 and Ni3": "4 P at 2.23 to 2.32 Å, 5 Ni at 2.48 to 2.78 Å and 3 Yb at 2.94 to 3.18 Å [NiP₄ tetrahedron, angles 104 to 113°]", "Ni2": "4 P (1 at 2.14, 1 at 2.21 and 2 at 2.30 Å), 7 Ni at 2.48 to 2.67 Å and 1 Yb at 3.06 Å [NiP₄ tetrahedron, angles 99 to 115°]", "Ni4": "5 P (1 at 2.28, 2 at 2.47 and 2 at 2.55 Å) and 9 Ni at 2.63 to 2.90 Å", "P1": "9 Ni (3 at 2.14 and 6 at 2.47 Å) [PNi₉ tricapped trigonal prism]", "P2": "7 Ni (5 at 2.21 to 2.27 and 2 at 2.55 Å) and 2 Yb at 2.82 Å", "P3": "7 Ni at 2.25 to 2.32 Å and 2 Yb at 2.84 Å"}, "lowest_mixture_of_other_formulas": [{"formula": "Yb5Ni19P12", "space_group": "C2/m", "share_of_atoms": 0.686, "formation_energy_eV_per_atom": -0.881, "structure_is_from": "the Materials Project"}, {"formula": "Ni2P", "space_group": "Fm-3m", "share_of_atoms": 0.314, "formation_energy_eV_per_atom": -0.524, "structure_is_from": "Alexandria"}], "energy_above_that_mixture_meV_per_atom": -10}, "measured": ["Measurements find no magnetic order, down to about 0.3 K, from the electrical resistivity, on a single crystal (Jiang et al., arXiv:1510.06532, 2015).", "The measured effective moment of the f ion is 4.89 μB, along c, fitted above 150 K, from a modified Curie–Weiss fit, on a single crystal (Jiang et al., arXiv:1510.06532, 2015).", "The measured effective moment of the f ion is 4.22 μB, in the basal plane, fitted above 150 K, from a modified Curie–Weiss fit, on a single crystal (Jiang et al., arXiv:1510.06532, 2015).", "Measured: Sommerfeld coefficient 19 mJ/(K²·mol of atoms) (Zr2Fe12P7 type, heavy-fermion compound).", "Measured: band gap 0 eV (Zr2Fe12P7 type, a metal, no gap).", "Measured: volume 12.36 Å³/atom (diffraction)."], "notes_on_the_results": {"notes": ["Through its 6 P, each Yb shares faces with 2 Yb, edges with 12 Ni, and corners with 18 Ni. Through their 4 P, Ni1 and Ni3 each share edges with 3 Yb and 5 Ni, and corners with 2 Yb and 14 Ni (Ni–P–Ni 104 to 146°). Through its 4 P, Ni2 shares edges with 1 Yb and 7 Ni, and corners with 4 Yb and 12 Ni (Ni–P–Ni 104 to 146°). Through its 5 P, Ni4 shares edges with 1 Yb and 11 Ni, and corners with 4 Yb and 12 Ni (Ni–P–Ni 109 to 140°).", "The Ni₂P in the mixture lies 33 meV per atom below a measured form, which is in space group P-62m (COD 1537576).", "The relaxed crystal is itself among the listed phases, one from the Materials Project, and the Materials Project or the COD lists a sample in its space group.", "No lower state came from starting with parallel or opposed spins."]}, "run_times": {"relaxation_and_ground_state": ["r²SCAN single point, 2 runs (21 atoms): 1.7 min (160 k-points, light settings) and 8.0 min (63 k-points, spin-polarised) on 4 vCPUs (Intel Xeon).", "r²SCAN single point, 10 runs: from 62 s to 6.4 min (both of those: 21 atoms, 160 k-points, spin-polarised, light settings) on 16 vCPUs, summing to 36 min.", "r²SCAN single point (21 atoms, 160 k-points, spin-polarised, light settings): 7.2 min on 32 vCPUs (AMD EPYC).", "r²SCAN relaxation (21 atoms, 250 k-points, 7 steps): 2.8 min on 16 vCPUs (AMD EPYC).", "r²SCAN single point with band energies (21 atoms, 275 k-points, bands at 132 k-points): 1.9 min on 16 vCPUs (AMD EPYC).", "r²SCAN single point with density of states (21 atoms, 128 k-points, 1,024-point k-mesh for the density of states): 43 s on 16 vCPUs (AMD EPYC).", "r²SCAN+SOC single point with density of states (21 atoms, 128 k-points, 1,024-point k-mesh for the density of states): 8.0 min on 16 vCPUs (AMD EPYC).", "Together these used 18 vCPU-hours."]}}